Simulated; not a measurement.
{"series": "Monolayers with Hf on the site of an anion", "what_changes": "the host", "about": "These values are gathered from the members' own records, and the series may have further members that aren't given here. A pair of members is compared in the methods that have both. The methods disagree on it if two put it in opposite orders, each by more than any stated margin, and it's otherwise too close to tell if one is within that margin. Signs are counted likewise. A percentage is null where the mean size is within the margin. Agreement between methods doesn't show that they're right.", "quantities": [{"quantity": "the neutral defect's formation energy, with every element from its own phase, in eV", "methods_and_checks": ["Plane-wave DFT, of single defects or pairs in free-standing monolayers, in cells of 72 to 252 sites at Γ, with no spin–orbit coupling. Each charge's lowest shape and spin was searched for, and charged cells are corrected to a lone defect. HSE06, r²SCAN+rVV10 and rev-vdW-DF2 are relaxed on their own lattices. The screened hybrid, whose exact exchange follows the sheet's screening, is a single point on HSE06's structure. X_Y is X on a site of Y, v a vacancy, ad an adatom and i an interstitial. The levels missed their lab check, by about 15% of the gap against 12 that were measured on substrates, and ordered those no better than chance. HSE06's type of doping was right in 24 of 26 cases. No formation energy was checked against a measurement."], "members": [{"member": "Hf_S in MoS₂", "HSE06": 2.59, "r²SCAN+rVV10": 2.79, "rev-vdW-DF2": 2.71}, {"member": "Hf_S in WS₂", "HSE06": 3.3, "r²SCAN+rVV10": 3.39, "rev-vdW-DF2": 3.28}, {"member": "Hf_Se in WSe₂", "HSE06": 3.03, "r²SCAN+rVV10": 3.06, "rev-vdW-DF2": 2.89}, {"member": "Hf_Se in MoSe₂", "HSE06": 2.52, "r²SCAN+rVV10": 2.65, "rev-vdW-DF2": 2.51}, {"member": "Hf_Te in MoTe₂", "HSE06": 2.02, "r²SCAN+rVV10": 2.13, "rev-vdW-DF2": 1.97}, {"member": "Hf_N in h-BN", "note": "At the charge 0 the same atoms were 1.5 eV lower as another defect, in HSE06, which isn't counted. The defect bends or strains the whole cell, so its energies depend on the cell's size, and a substrate would change them.", "HSE06": 10.64, "r²SCAN+rVV10": 10.82, "rev-vdW-DF2": 10.26}, {"member": "Hf_Se in InSe", "note": "At the charge 0 the same atoms were 1.3 eV lower as another defect, in HSE06, which isn't counted.", "HSE06": 4.68, "r²SCAN+rVV10": 4.69, "rev-vdW-DF2": 4.08}, {"member": "Hf_S in HfS₂", "HSE06": 5.58, "r²SCAN+rVV10": 5.59, "rev-vdW-DF2": 4.86}, {"member": "Hf_Se in HfSe₂", "note": "The defect overlaps its images, so this value depends on the cell's size. In r²SCAN+rVV10 it moves by +0.18 eV from Γ to the zone's boundary. At the charge 0 the same atoms were 0.4 eV lower as another defect, in HSE06, which isn't counted.", "HSE06": 5.39, "r²SCAN+rVV10": 5.36, "rev-vdW-DF2": 4.56}, {"member": "Hf_Se in ZrSe₂", "note": "The defect overlaps its images, so this value depends on the cell's size. In r²SCAN+rVV10 it moves by +0.35 eV from Γ to the zone's boundary. In r²SCAN+rVV10, rev-vdW-DF2 and r²SCAN+rVV10 in the large cell a carrier spreads over the cell, unlike in HSE06. At the charge 0, r²SCAN+rVV10 has another shape or spin than HSE06, and rev-vdW-DF2 starts from that.", "HSE06": 4.67, "r²SCAN+rVV10": 4.68, "rev-vdW-DF2": 3.93}, {"member": "Hf_Se in PtSe₂", "note": "The defect overlaps its images, so this value depends on the cell's size. In r²SCAN+rVV10 it moves by +0.25 eV from Γ to the zone's boundary. At the charge 0 the same atoms were 1.7 eV lower as another defect, in HSE06, which isn't counted.", "HSE06": 0.72, "r²SCAN+rVV10": 0.77, "rev-vdW-DF2": 0.7}, {"member": "Hf_S in SnS₂", "note": "At the charge 0 the same atoms were 2.8 eV lower as another defect, in HSE06, which isn't counted.", "HSE06": 1.68, "r²SCAN+rVV10": 1.93, "rev-vdW-DF2": 1.3}], "agreement": {"margin": 0.1, "all methods": {"on_each_member's_sign": {"agree": 12, "disagree": 0}, "on_each_pair's_order": {"agree": 64, "disagree": 0, "too_close_to_tell": 2}}, "r²SCAN+rVV10 against HSE06": {"on_each_member's_sign": {"agree": 12, "disagree": 0}, "on_each_pair's_order": {"agree": 64, "disagree": 0, "too_close_to_tell": 2}, "mean_difference": 0.0867, "mean_absolute_difference_as_percent_of_the_mean_size": 2.3, "mean_absolute_difference_in_changes_between_members_as_percent_of_their_mean_size": 3.7}, "rev-vdW-DF2 against HSE06": {"on_each_member's_sign": {"agree": 12, "disagree": 0}, "on_each_pair's_order": {"agree": 64, "disagree": 0, "too_close_to_tell": 2}, "mean_difference": -0.314, "mean_absolute_difference_as_percent_of_the_mean_size": 8.6, "mean_absolute_difference_in_changes_between_members_as_percent_of_their_mean_size": 14.1}}}, {"quantity": "the (+1/0) level, in eV above the middle of each method's own gap", "methods_and_checks": ["Plane-wave DFT, of single defects or pairs in free-standing monolayers, in cells of 72 to 252 sites at Γ, with no spin–orbit coupling. Each charge's lowest shape and spin was searched for, and charged cells are corrected to a lone defect. HSE06, r²SCAN+rVV10 and rev-vdW-DF2 are relaxed on their own lattices. The screened hybrid, whose exact exchange follows the sheet's screening, is a single point on HSE06's structure. X_Y is X on a site of Y, v a vacancy, ad an adatom and i an interstitial. The levels missed their lab check, by about 15% of the gap against 12 that were measured on substrates, and ordered those no better than chance. HSE06's type of doping was right in 24 of 26 cases. No formation energy was checked against a measurement."], "members": [{"member": "Hf_S in MoS₂", "note": "HSE06's gap is 2.22 eV.", "HSE06": -0.72, "screened hybrid": -0.68, "r²SCAN+rVV10": -0.69, "rev-vdW-DF2": -0.73}, {"member": "Hf_S in WS₂", "note": "HSE06's gap is 2.36 eV.", "HSE06": -0.84, "screened hybrid": -0.82, "r²SCAN+rVV10": -0.8, "rev-vdW-DF2": -0.85}, {"member": "Hf_Se in WSe₂", "note": "HSE06's gap is 2.08 eV.", "HSE06": -0.88, "screened hybrid": -0.85, "r²SCAN+rVV10": -0.83, "rev-vdW-DF2": -0.84}, {"member": "Hf_Se in MoSe₂", "note": "HSE06's gap is 1.98 eV.", "HSE06": -0.77, "screened hybrid": -0.72, "r²SCAN+rVV10": -0.72, "rev-vdW-DF2": -0.76}, {"member": "Hf_Te in MoTe₂", "note": "HSE06's gap is 1.57 eV.", "HSE06": -0.66, "screened hybrid": -0.6, "r²SCAN+rVV10": -0.61, "rev-vdW-DF2": -0.6}, {"member": "Hf_N in h-BN", "note": "HSE06's gap is 5.67 eV. At the charge +1, r²SCAN+rVV10 has another shape or spin than HSE06, and rev-vdW-DF2 starts from that. At the charge 0 the same atoms were 1.5 eV lower as another defect, in HSE06, which isn't counted.", "HSE06": -1.45, "screened hybrid": -1.24, "r²SCAN+rVV10": -1.71, "rev-vdW-DF2": -1.62}, {"member": "Hf_Se in InSe", "note": "HSE06's gap is 2.27 eV. At the charge +1, r²SCAN+rVV10 has another shape or spin than HSE06, and rev-vdW-DF2 starts from that. At the charge +1 the same atoms were 0.2 eV lower as another defect, in HSE06, which isn't counted. At the charge 0 the same atoms were 1.3 eV lower as another defect, in HSE06, which isn't counted.", "HSE06": -0.39, "screened hybrid": -0.4, "r²SCAN+rVV10": -0.28}, {"member": "Hf_S in HfS₂", "note": "HSE06's gap is 2.18 eV.", "HSE06": 0.56, "screened hybrid": 0.57, "r²SCAN+rVV10": 0.43, "rev-vdW-DF2": 0.21}, {"member": "Hf_Se in HfSe₂", "note": "HSE06's gap is 1.36 eV. In rev-vdW-DF2 a carrier spreads over the cell, unlike in HSE06. At the charge 0 the same atoms were 0.4 eV lower as another defect, in HSE06, which isn't counted.", "HSE06": 0.35, "screened hybrid": 0.31, "r²SCAN+rVV10": 0.18, "rev-vdW-DF2": -0.03}, {"member": "Hf_Se in ZrSe₂", "note": "HSE06's gap is 1.21 eV. A carrier spreads over the cell at one of the two charges, so this value depends on the cell's size. In r²SCAN+rVV10 it moves by +0.03 eV from Γ to the zone's boundary. At the charge 0, r²SCAN+rVV10 has another shape or spin than HSE06, and rev-vdW-DF2 starts from that. At the charge +1 the same atoms were 0.5 eV lower as another defect, in r²SCAN+rVV10's rough search, which isn't counted.", "HSE06": 0.41, "screened hybrid": 0.43, "r²SCAN+rVV10": 0.4}, {"member": "Hf_Se in PtSe₂", "note": "HSE06's gap is 1.98 eV. The defect overlaps its images, so this value depends on the cell's size. In r²SCAN+rVV10 it moves by +0.13 eV from Γ to the zone's boundary. At the charge +1 the same atoms were 0.5 eV lower as another defect, in r²SCAN+rVV10's rough search, though against the neutral state the counted one then gained most of that in the main cell. At the charge 0 the same atoms were 1.7 eV lower as another defect, in HSE06, which isn't counted.", "HSE06": -0.76, "screened hybrid": -0.69, "r²SCAN+rVV10": -0.76, "rev-vdW-DF2": -0.73}, {"member": "Hf_S in SnS₂", "note": "HSE06's gap is 2.52 eV. At the charge +1 the same atoms were 0.8 eV lower as another defect, in HSE06, which isn't counted. At the charge 0 the same atoms were 2.8 eV lower as another defect, in HSE06, which isn't counted.", "HSE06": -0.13, "screened hybrid": -0.11, "r²SCAN+rVV10": -0.14, "rev-vdW-DF2": -0.2}], "agreement": {"margin": 0.1, "all methods": {"on_each_member's_sign": {"agree": 11, "disagree": 0, "too_close_to_tell": 1}, "on_each_pair's_order": {"agree": 54, "disagree": 0, "too_close_to_tell": 12}}, "screened hybrid against HSE06": {"on_each_member's_sign": {"agree": 12, "disagree": 0}, "on_each_pair's_order": {"agree": 57, "disagree": 0, "too_close_to_tell": 9}, "mean_difference": 0.04, "mean_absolute_difference_as_percent_of_the_mean_size": 7.3, "mean_absolute_difference_in_changes_between_members_as_percent_of_their_mean_size": 8.7}, "r²SCAN+rVV10 against HSE06": {"on_each_member's_sign": {"agree": 12, "disagree": 0}, "on_each_pair's_order": {"agree": 55, "disagree": 0, "too_close_to_tell": 11}, "mean_difference": -0.0208, "mean_absolute_difference_as_percent_of_the_mean_size": 11.5, "mean_absolute_difference_in_changes_between_members_as_percent_of_their_mean_size": 16.8}, "rev-vdW-DF2 against HSE06": {"on_each_member's_sign": {"agree": 9, "disagree": 0, "too_close_to_tell": 1}, "on_each_pair's_order": {"agree": 36, "disagree": 0, "too_close_to_tell": 9}, "mean_difference": -0.085, "mean_absolute_difference_as_percent_of_the_mean_size": 15.9, "mean_absolute_difference_in_changes_between_members_as_percent_of_their_mean_size": 25.9}}}, {"quantity": "the (0/-1) level, in eV above the middle of each method's own gap", "methods_and_checks": ["Plane-wave DFT, of single defects or pairs in free-standing monolayers, in cells of 72 to 252 sites at Γ, with no spin–orbit coupling. Each charge's lowest shape and spin was searched for, and charged cells are corrected to a lone defect. HSE06, r²SCAN+rVV10 and rev-vdW-DF2 are relaxed on their own lattices. The screened hybrid, whose exact exchange follows the sheet's screening, is a single point on HSE06's structure. X_Y is X on a site of Y, v a vacancy, ad an adatom and i an interstitial. The levels missed their lab check, by about 15% of the gap against 12 that were measured on substrates, and ordered those no better than chance. HSE06's type of doping was right in 24 of 26 cases. No formation energy was checked against a measurement."], "members": [{"member": "Hf_S in MoS₂", "note": "HSE06's gap is 2.22 eV.", "HSE06": 1.35, "screened hybrid": 1.36}, {"member": "Hf_S in WS₂", "note": "HSE06's gap is 2.36 eV. At the charge -1 the carrier is lower when spread over the cell in HSE06, where a higher state that holds it is counted.", "HSE06": 1.56, "screened hybrid": 1.55, "r²SCAN+rVV10": 1.45, "rev-vdW-DF2": 1.29}, {"member": "Hf_Se in WSe₂", "note": "No such level was found in or near the gap."}, {"member": "Hf_Se in MoSe₂", "note": "HSE06's gap is 1.98 eV. In HSE06 and the screened hybrid the perfect sheet's own level for trapped electrons is deeper than this one or within 0.2 eV of it, so in this step the defect holds them little better, if at all.", "HSE06": 1.19, "screened hybrid": 1.22}, {"member": "Hf_Te in MoTe₂", "note": "HSE06's gap is 1.57 eV. In the screened hybrid the perfect sheet's own level for trapped electrons is deeper than this one or within 0.2 eV of it, so in this step the defect holds them little better, if at all. At the charge -1 the same atoms were 0.8 eV lower as another defect, in r²SCAN+rVV10's rough search, though against the neutral state the counted one then gained most of that in the main cell.", "HSE06": 0.61, "screened hybrid": 0.75, "r²SCAN+rVV10": 0.69, "rev-vdW-DF2": 0.81}, {"member": "Hf_N in h-BN", "note": "HSE06's gap is 5.67 eV. At the charge 0 the same atoms were 1.5 eV lower as another defect, in HSE06, which isn't counted.", "HSE06": 1.1, "screened hybrid": 1.39, "r²SCAN+rVV10": 0.86, "rev-vdW-DF2": 0.88}, {"member": "Hf_Se in InSe", "note": "HSE06's gap is 2.27 eV. At the charge 0 the same atoms were 1.3 eV lower as another defect, in HSE06, which isn't counted. At the charge -1 the same atoms were 0.4 eV lower as another defect, in HSE06, which isn't counted.", "HSE06": 1.1, "screened hybrid": 1.06, "r²SCAN+rVV10": 0.97, "rev-vdW-DF2": 1.05}, {"member": "Hf_S in HfS₂", "note": "HSE06's gap is 2.18 eV.", "HSE06": 1.03, "screened hybrid": 1.02, "r²SCAN+rVV10": 0.89, "rev-vdW-DF2": 0.74}, {"member": "Hf_Se in HfSe₂", "note": "HSE06's gap is 1.36 eV. At the charge 0 the same atoms were 0.4 eV lower as another defect, in HSE06, which isn't counted.", "HSE06": 0.7, "screened hybrid": 0.71, "r²SCAN+rVV10": 0.58}, {"member": "Hf_Se in ZrSe₂", "note": "HSE06's gap is 1.21 eV. At the charge 0, r²SCAN+rVV10 has another shape or spin than HSE06, and rev-vdW-DF2 starts from that.", "HSE06": 0.7, "screened hybrid": 0.6}, {"member": "Hf_Se in PtSe₂", "note": "HSE06's gap is 1.98 eV. At the charge 0 the same atoms were 1.7 eV lower as another defect, in HSE06, which isn't counted.", "HSE06": 0.34, "screened hybrid": 0.39, "r²SCAN+rVV10": 0.46, "rev-vdW-DF2": 0.52}, {"member": "Hf_S in SnS₂", "note": "HSE06's gap is 2.52 eV. At the charge 0 the same atoms were 2.8 eV lower as another defect, in HSE06, which isn't counted. At the charge -1 the same atoms were 0.4 eV lower as another defect, in HSE06, which isn't counted.", "HSE06": 1.33, "screened hybrid": 1.35, "r²SCAN+rVV10": 1.13, "rev-vdW-DF2": 0.96}], "agreement": {"margin": 0.1, "all methods": {"on_each_member's_sign": {"agree": 11, "disagree": 0}, "on_each_pair's_order": {"agree": 41, "disagree": 1, "too_close_to_tell": 13}}, "screened hybrid against HSE06": {"on_each_member's_sign": {"agree": 11, "disagree": 0}, "on_each_pair's_order": {"agree": 44, "disagree": 0, "too_close_to_tell": 11}, "mean_difference": 0.0355, "mean_absolute_difference_as_percent_of_the_mean_size": 6.4, "mean_absolute_difference_in_changes_between_members_as_percent_of_their_mean_size": 24.5}, "r²SCAN+rVV10 against HSE06": {"on_each_member's_sign": {"agree": 8, "disagree": 0}, "on_each_pair's_order": {"agree": 24, "disagree": 0, "too_close_to_tell": 4}, "mean_difference": -0.0925, "mean_absolute_difference_as_percent_of_the_mean_size": 14.7, "mean_absolute_difference_in_changes_between_members_as_percent_of_their_mean_size": 30.0}, "rev-vdW-DF2 against HSE06": {"on_each_member's_sign": {"agree": 7, "disagree": 0}, "on_each_pair's_order": {"agree": 14, "disagree": 0, "too_close_to_tell": 7}, "mean_difference": -0.117, "mean_absolute_difference_as_percent_of_the_mean_size": 22.3, "mean_absolute_difference_in_changes_between_members_as_percent_of_their_mean_size": 55.5}}}]}